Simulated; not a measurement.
{"formula": "Y2MgRu", "space_group": "P4/mmm", "property": "relaxed structure and formation energy", "method": {"name": "r²SCAN", "program": "dft", "known_error": "On alloys and other crystals with few anions or none in our tests, it missed measured formation enthalpies by 0.05 eV per atom and volumes by 1.5% on average. Its competing phases and elements may have used one too. Put on one zero, their energies agreed within 0.13 meV per atom in nine of ten, but about one magnetic run in fifty ended in another state."}, "notes": ["A learned potential took the relaxation's first steps, and DFT finished it. No distortion of lower symmetry was looked for, except any that an order of spins or orbitals brings, so the crystal may be unstable against one.", "The hull is built from a list of measured and predicted phases of these elements, in the same method. Most of those were relaxed by a learned potential and then loosely by DFT, which in a few left the potential's cell as it was.", "In our tests the cohesive energies of 22 transition metals missed by 0.4 eV per atom on average, and a compound carries its elements' errors in proportion.", "The states at the Fermi level are averaged over about 0.1 eV."], "values": {"formation_energy_eV_per_atom": -0.285, "energy_above_hull_meV_per_atom": 0, "cohesive_energy_eV_per_atom": 4.35, "band_gap_eV": 0.0, "states_at_fermi_level_per_eV_per_atom": 0.58, "unenhanced_sommerfeld_coefficient_mJ_per_K2_per_mol_of_atoms": 1.37, "density_g_per_cm3": 5.2, "volume_Å3_per_atom": 24.22, "magnetic_order": "none", "dimensions_of_bonding": 3, "is_polar": false, "nearest_neighbours_Å": {"Y–Ru": 2.93, "Mg–Mg": 3.44}, "neighbours": {"Y": "4 Ru at 2.93 Å, 5 Y (1 at 3.28 and 4 at 3.44 Å) and 4 Mg at 3.46 Å", "Mg": "4 Mg at 3.44 Å and 8 Y at 3.46 Å [cuboctahedron]", "Ru": "8 Y at 2.93 Å [cube]"}, "shortest_distances_of_other_pairs_Å": {"Ru–Ru": 3.44}, "lowest_mixture_of_other_formulas": [{"formula": "Y2Mg2Ru", "space_group": "I4/mmm", "share_of_atoms": 0.556, "formation_energy_eV_per_atom": -0.246, "structure_is_by_analogy": true}, {"formula": "Y7Ru3", "space_group": "Pnma", "share_of_atoms": 0.278, "formation_energy_eV_per_atom": -0.326, "structure_is_by_analogy": true}, {"formula": "Y3MgRu2", "space_group": "P4/mmm", "share_of_atoms": 0.167, "formation_energy_eV_per_atom": -0.303, "structure_is_by_analogy": true}], "energy_above_that_mixture_meV_per_atom": -8}, "structure": {"cell": {"a": 3.44, "c": 8.188}, "sites": [["Y", "2g", 0, 0, 0.3], ["Mg", "1c", 0.5, 0.5, 0], ["Ru", "1d", 0.5, 0.5, 0.5]], "relaxed_in": "r²SCAN", "before_relaxation": {"source": "a calculated one from the Open Quantum Materials Database", "space_group": "P4/mmm", "cell": {"a": 3.443, "c": 8.136}, "sites": [["Y", "2g", 0, 0, 0.2968], ["Mg", "1c", 0.5, 0.5, 0], ["Ru", "1d", 0.5, 0.5, 0.5]]}}, "notes_on_the_results": {"notes": ["The formation energy is relative to hcp Y (ferromagnetic in r²SCAN, unlike the real metal; the moments lower it by about 40 meV per atom), hcp Mg and hcp Ru.", "Learned potentials relaxed some other structures of this formula and put them higher, and DFT didn't calculate them. The nearest is in space group Fm-3m, and is estimated to lie about 95 meV per atom higher.", "The relaxed crystal is itself among the listed phases, one built by analogy with a form of Sc₂MgRu.", "No lower state came from starting with parallel or opposed spins."]}, "run_times": {"relaxation_and_ground_state": ["The learned potential PET-MAD, first guess at the structure, which DFT may not use (4 atoms): 12 s on 4 vCPUs (Intel Xeon).", "r²SCAN single point, 12 runs: from 5 s (4 atoms, 294 k-points, light settings) to 17 s (8 atoms, 192 k-points, spin-polarised, light settings) on 4 vCPUs (AMD EPYC), summing to 1.7 min.", "r²SCAN relaxation (4 atoms, 384 k-points, 5 steps): 10 s on 4 vCPUs (AMD EPYC).", "r²SCAN relaxation (4 atoms, 2,250 k-points, 6 steps): 15 s on 16 vCPUs (AMD EPYC).", "r²SCAN single point with band energies (4 atoms, 432 k-points, bands at 207 k-points): 14 s on 4 vCPUs (AMD EPYC).", "Together these used 13 vCPU-minutes."]}}